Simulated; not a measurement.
{"formula": "Zr7As4", "space_group": "C2/m", "property": "plasma frequency and Fermi velocity", "method": {"name": "r²SCAN", "program": "The DFT code and BoltzTraP2 26.3.1", "known_error": "In our tests on 28 metals, its plasma frequencies missed the measured ones by 13% in the median and were mostly too high, most of all in the magnets Fe and FeSn, at 1.7 and 2.6 times the measured."}, "notes": ["BoltzTraP2 interpolated the bands from 2761 irreducible k-points. The sums over the Fermi surface are at 300 K, without spin–orbit coupling. The plasma frequency is Drude's, unscreened. All electrons are taken to have one mean free path λ, which isn't calculated. Correlations that make electrons heavier are left out."], "values": {"plasma_frequency_eV": 2.05, "rms_fermi_velocity_1e5_m_per_s": 2.27, "resistivity_times_mean_free_path_1e-16_ohm_m2": 29.1, "lowest_plasma_frequency_eV": 1.57, "highest_plasma_frequency_eV": 2.63, "resistivity_times_mean_free_path_along_best_axis_1e-16_ohm_m2": 19.0, "resistivity_times_mean_free_path_along_worst_axis_1e-16_ohm_m2": 47.5}, "structure": {"cell": {"a": 16.261, "b": 3.703, "c": 15.118, "beta": 104.88}, "sites": [["Zr", "2a", 0, 0, 0], ["Zr", "2d", 0, 0.5, 0.5], ["Zr", "4i", 0.0031, 0, 0.6642], ["Zr", "4i", 0.1793, 0, 0.5435], ["Zr", "4i", 0.1953, 0, 0.3082], ["Zr", "4i", 0.2056, 0, 0.7962], ["Zr", "4i", 0.3384, 0, 0.0325], ["Zr", "4i", 0.4299, 0, 0.8336], ["As", "4i", 0.062, 0, 0.8503], ["As", "4i", 0.1781, 0, 0.1088], ["As", "4i", 0.3698, 0, 0.34], ["As", "4i", 0.3729, 0, 0.6002]], "relaxed_in": "r²SCAN", "starting_structure": "a calculated one from the Materials Project"}, "ground_state": {"method": "r²SCAN", "program": "dft", "energy_above_hull_meV_per_atom": 0, "magnetic_order": "none"}, "notes_on_the_results": {"notes": ["The plasma frequency is 2.63 eV along b, 1.81 normal to the ab plane and 1.57 along a, with a root mean square of 2.05.", "The resistivity times λ is 19.0 × 10⁻¹⁶ Ω m² along b, 34.1 normal to the ab plane and 47.5 along a, with a harmonic mean of 29.1."]}, "run_times": {"this_property": ["r²SCAN single point with band energies, 11 runs (22 atoms, 144 k-points): from 30 s (bands at 64 k-points) to 2.5 min (bands at 1,009 k-points) on 16 vCPUs, summing to 17 min.", "BoltzTraP2, band interpolation and Boltzmann transport, 5 runs (22 atoms, 11 bands): from 3 s (64 irreducible k-points) to 47 s (2,761 irreducible k-points) on 4 vCPUs (AMD EPYC), summing to 64 s.", "Together these used 4.6 vCPU-hours."]}}